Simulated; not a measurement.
{"formula": "BaMgAg", "space_group": "Pnma", "property": "Bader charges", "method": {"name": "r²SCAN, with Bader's analysis of the density", "program": "our DFT code", "known_error": "In our tests on over 100 crystals, our DFT code's and VASP's mean charges of an element differed by 0.01 e in the median, and by about 0.3 e at most, in perchlorates, where our DFT code's match a calculation with all the electrons."}, "notes": ["A Bader charge is not an oxidation state: in a salt it's usually smaller, and in an alloy it also counts how the atoms share the space.", "Our own script averages the atoms' charges, and gives any maximum of the density on a bond between two like atoms of a non-metal or metalloid to those atoms.", "Electrons between the atoms, as in an electride, count as an atom's unless the density has a maximum there."], "structure": {"cell": {"a": 8.18, "b": 4.799, "c": 9.451}, "sites": [["Ba", "4c", 0.0383, 0.25, 0.1799], ["Mg", "4c", 0.1303, 0.25, 0.5549], ["Ag", "4c", 0.2817, 0.25, 0.885]], "relaxed_in": "r²SCAN", "starting_structure": "a calculated one from the Open Quantum Materials Database"}, "values": {"mean_charges_e": {"Ba": 1.09, "Mg": 0.88, "Ag": -1.98}, "mean_basin_volumes_Å3": {"Ba": 31.5, "Mg": 16.4, "Ag": 44.9}}, "ground_state": {"method": "r²SCAN", "program": "our DFT code", "energy_above_hull_meV_per_atom": 17, "magnetic_order": "none"}, "run_times": {"this_property": ["Our DFT code, r²SCAN single point with Bader charges (12 atoms, 270 k-points): 15 s on 16 vCPUs (AMD EPYC)."]}}